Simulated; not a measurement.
{"formula": "BaO2", "space_group": "I4/mmm", "property": "barrier to an ion's migration", "of": {"ion": "Ba", "charge": 2, "mechanism": "vacancy", "path": "the easiest"}, "method": {"name": "r²SCAN in a supercell, on paths from nudged elastic bands in the learned potential PET-MAD", "program": "The DFT code, with UPET 0.3.1 and ASE 3.30 for the paths", "known_error": "For doubly charged ions in crystals without moments we have compared only four barriers with measurements, which plain r²SCAN missed by 0.1 to 0.3 eV, three of them too low."}, "notes": ["The barrier is the least energy, above the lowest form of one isolated vacancy, at which the hops that were found join into an endless path. The energy to make the vacancy, its binding to other defects, and zero-point motion are left out.", "The supercell has 48 atoms and repeats every 10.3 Å, with the crystal's lattice held. The vacancy is made by removing Ba²⁺, against a uniform background charge, so no polaron goes with it.", "The potential's own values and the size corrections come from structures that the learned potential PET-MAD relaxed and DFT didn't. The potential was trained on r²SCAN, and has no notion of charge.", "Each energy has its own size correction, for the strain between the defect and its periodic copies, which the potential finds in a cell of 288 atoms. By a sum over point charges, the charge's interaction with its copies makes the barrier too high by about 1.0 eV divided by the static permittivity, which wasn't calculated.", "Fixed settings of the search for hops, unless a run says otherwise: BFGS relaxes the defect's forms to 0.015 eV/Å or for 150 steps, whichever comes first. A band starts with 5 to 9 images between its ends, and has springs of 1 eV/Å² and the improved tangent. FIRE moves it to 0.3 eV/Å or for 25 steps, and then, with its top image climbing and looser limits for the others, to 0.04 eV/Å or for 80 steps. A band that passes a resting place is split there. A top image that hasn't settled is then moved on its own, by BFGS. A hop is given up if its ends relax to other places, if over 0.12 eV/Å is left on its top image, or if an atom jumps over 2.2 Å between images. In a larger cell BFGS relaxes each form and saddle to 0.01 eV/Å or for 110 steps, with a saddle kept from moving along its band. Any band still running 120 minutes into the search is stopped, and so is any relaxation at 180 minutes.", "Fixed settings of DFT's correction of a hop: it takes up to 10 quasi-Newton steps, which start from the potential's force constants and move no atom over 0.2 Å. They end once the next is predicted to change the energy by under 0.02 eV, or 0.06 after the last that is allowed, and that change is added. A saddle whose first forces reach 0.15 eV/Å (rms) is also tested by a step off it, if any step is left.", "The remaining notes are on the crystal's structure and ground state.", "The gap in r²SCAN is typically 20 to 30% too narrow, by our tests."], "caution": "Some of these results are doubtful; see the notes after them.", "structure": {"cell": {"a": 3.81, "c": 6.858}, "sites": [["Ba", "2a", 0, 0, 0], ["O", "4e", 0, 0, 0.3921]], "relaxed_in": "r²SCAN", "starting_structure": "a measured one from the Crystallography Open Database"}, "values": {"barrier_eV": 1.24, "path_crosses_the_crystal": "in the ab plane", "hops_calculated_in_DFT": [{"between": "two Ba sites", "length_Å": 3.81, "direction": "along a", "saddle_above_the_lowest_form_eV": 1.24}], "neighbours_of_the_moving_ion": {"at_the_limiting_saddle": "4 O at 2.49 Å", "nearest_other_atom_there": "O at 2.91 Å", "nearest_O_there_had_they_not_moved": "1.96 to 2.16 Å", "nearest_O_when_it_is_on_its_lattice_site": "10 at 2.69 to 2.79 Å"}, "size_correction_in_the_barrier_eV": -0.27, "by_the_learned_potential_alone": {"barrier_eV": 1.26, "energies_along_the_limiting_hop_without_size_correction_eV": [0.0, 0.24, 0.79, 1.35, 1.53, 1.32, 0.77, 0.23, 0.0], "limiting_hop_bows_by_Å": 0.3}}, "ground_state": {"method": "r²SCAN", "program": "dft", "energy_above_hull_meV_per_atom": 0, "magnetic_order": "none"}, "notes_on_the_results": {"notes": ["On the potential's vacancy and saddle, r²SCAN found forces of 0.61 eV/Å (rms). Relaxing them in r²SCAN moved atoms by up to 0.07 Å. That took 1 step for the vacancy and 1 step for the saddle.", "Joining hops into one network in all three directions takes 2.03 eV, by a calculation that rests partly on structures which only the potential relaxed.", "In the supercell the potential has 1.53 eV for the saddle that limits its own easiest path, and on the same structures, with no atom moved, a second potential, PET-OMat, has 1.46 eV.", "The search follows a limited number of forms and hops, and can miss a lower path. Of 3 candidate hops, 2 were followed to a saddle.", "The remaining notes are on the crystal's structure and ground state.", "Learned potentials relaxed some other structures of this formula and put them higher, and DFT didn't calculate them, so one may still be lower."]}, "run_times": {"this_property": ["The learned potential PET-MAD, relaxations and nudged elastic bands for a vacancy's hops (47 atoms, at least 2 paths, minima and saddles relaxed again with 287 atoms): 2.8 min on 16 vCPUs (AMD EPYC).", "The learned potential PET-MAD, finite-difference Hessian to precondition DFT's steps, 2 runs (47 atoms): 27 to 69 s each on 4 vCPUs.", "r²SCAN single point, 5 runs (47 atoms, 1 k-point, charged cell): 6 to 23 s each on 4 vCPUs, summing to 66 s.", "Together these used 55 vCPU-minutes."]}}